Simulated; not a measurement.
{"formula": "Co4SnS8", "space_group": "F-43m", "property": "lattice thermal conductivity", "of": {"temperature_K": 300}, "method": {"name": "the phonons' Boltzmann equation with three-phonon, four-phonon and isotope scattering, and wave-like tunnelling between branches, on forces from r²SCAN", "program": "The DFT code, phono3py 4.13 and FourPhonon 1.3, with our own scripts for the force constants", "known_error": "In our test of r²SCAN near 300 K on 44 crystals that are bonded in three dimensions, it lay typically 13% above single crystals' measured values and 50% above polycrystals', and one in ten was off by a factor of 2."}, "notes": ["The conductivity is a mean over directions, for the perfect lattice as it is at 0 K, whether or not that survives to this temperature.", "The force constants were fitted to the forces in 60 randomly displaced supercells, with Born charges found by perturbation theory with r²SCAN.", "The strongest bonds set the cubic forces' share, which says little of a loosely held atom.", "The carriers' medians are weighted by the heat that each mode carries, and that of the free path needn't be the product of the other two. These medians follow whichever modes still carry the heat, so more scattering can raise them.", "Branches are counted from the lowest at each wavevector.", "The phonons' mesh has 729 wavevectors, and a listed mode's share of the heat is that of all its equivalent wavevectors together. The modes nearest Γ also stand for the longer waves that the mesh misses, so their shares, and those of the lowest frequencies, depend on the mesh.", "Tunnelling between branches is in the conductivity, and is left out of the shares of the heat and of the medians.", "The crystal is taken as perfectly ordered, and any mixing of its elements on one kind of site, as in a solid solution, would usually lower the conductivity, and greatly if their masses differ widely.", "An element's sites are numbered in the order in which the structure lists them.", "Wavevectors q are in the reciprocal axes of the conventional cell.", "The values leave out spin–orbit coupling."], "structure": {"cell": {"a": 9.742}, "sites": [["Co", "16e", 0.3808, 0.3808, 0.3808], ["Sn", "4a", 0, 0, 0], ["S", "16e", 0.1429, 0.1429, 0.1429], ["S", "16e", 0.6075, 0.6075, 0.6075]], "relaxed_in": "r²SCAN", "starting_structure": "a calculated one from the Alexandria database"}, "values": {"conductivity_W_per_m_K": 14, "isotopically_pure_conductivity_W_per_m_K": 14, "conductivity_in_100_nm_grains_W_per_m_K": 6.3, "frequency_below_which_heat_is_carried_in_100_nm_grains_cm-1": {"50%": 73, "90%": 185}, "percent_of_heat_by_the_lowest_three_branches_in_100_nm_grains": 76, "lattice_thermal_diffusivity_mm2_per_s": 6.7, "isochoric_heat_capacity_MJ_per_m3_K": 2.02, "heat_carriers": {"median_free_path_nm": 110, "median_speed_km_per_s": 2.9, "median_lifetime_ps": 35, "percent_of_heat_capacity_that_carries_half_the_heat": 1.1}, "frequency_below_which_heat_is_carried_cm-1": {"50%": 58, "90%": 123}, "percent_of_heat_by_frequency_cm-1": {"0 to 20": 10, "20 to 40": 23, "40 to 60": 21, "60 to 80": 20, "80 to 100": 13, "100 to 120": 3, "120 to 140": 2, "140 to 160": 2, "160 to 180": 1, "180 to 200": 2, "over 200": 3}, "percent_of_heat_by_branch": {"1": 30, "2": 36, "3": 22, "4": 1, "5": 2, "6": 1, "7 to 39": 9}, "modes_that_carry_the_most_heat": [{"branch": 3, "at": "q = (1/9, 1/9, 1/9)", "equivalent_wavevectors": 8, "frequency_cm-1": 38, "speed_km_per_s": 5.7, "lifetime_ps": 59, "percent_of_heat": 5.1}, {"branch": 1, "at": "q = (1/9, 1/9, 1/9)", "equivalent_wavevectors": 8, "frequency_cm-1": 18, "speed_km_per_s": 2.8, "lifetime_ps": 240, "percent_of_heat": 5.0}, {"branch": 2, "at": "q = (1/9, 1/9, 1/9)", "equivalent_wavevectors": 8, "frequency_cm-1": 18, "speed_km_per_s": 2.8, "lifetime_ps": 240, "percent_of_heat": 5.0}, {"branch": 3, "at": "q = (2/9, 2/9, 0)", "equivalent_wavevectors": 12, "frequency_cm-1": 59, "speed_km_per_s": 5.1, "lifetime_ps": 44, "percent_of_heat": 3.5}, {"branch": 2, "at": "q = (1/3, 1/9, 1/9)", "equivalent_wavevectors": 24, "frequency_cm-1": 40, "speed_km_per_s": 3.1, "lifetime_ps": 62, "percent_of_heat": 3.3}, {"branch": 1, "at": "q = (1/3, 1/9, 1/9)", "equivalent_wavevectors": 24, "frequency_cm-1": 38, "speed_km_per_s": 3.3, "lifetime_ps": 50, "percent_of_heat": 3.1}, {"branch": 3, "at": "q = (1/3, 1/9, 1/9)", "equivalent_wavevectors": 24, "frequency_cm-1": 68, "speed_km_per_s": 5.0, "lifetime_ps": 21, "percent_of_heat": 3.0}, {"branch": 3, "at": "q = (2/9, 0, 0)", "equivalent_wavevectors": 6, "frequency_cm-1": 39, "speed_km_per_s": 5.0, "lifetime_ps": 62, "percent_of_heat": 2.9}], "heat_capacity_weighted_anharmonic_linewidth_percent_of_frequency": 0.51, "cubic_forces_at_classical_thermal_displacements_percent_of_harmonic": 15, "four_phonon_percent_of_heat_carrying_phonons_scattering": 2, "tunnelling_percent_of_conductivity": 2}, "ground_state": {"method": "r²SCAN", "program": "dft", "energy_above_hull_meV_per_atom": 48, "magnetic_order": "none"}, "notes_on_the_results": {"notes": ["The conductivity would be 3% higher without four-phonon scattering, and 1% lower in the relaxation-time approximation.", "Our own correction for the longest sound waves, which phono3py's mesh samples poorly, gives 12% of the conductivity.", "The grains' walls are taken to scatter every phonon. The conductivity in grains includes 0.15 W/(m K) of tunnelling, which was calculated again with the walls' scattering added to the modes' widths.", "By the fitted force constants, the lowest optical mode at Γ is 119 cm⁻¹, with 63% of its kinetic energy on Sn, 22% on S (12% on S2) and 15% on Co; and the lowest mode of the waves that double the cell, at L, is 64 cm⁻¹, moving the atoms mostly across the wavevector, with 40% of its kinetic energy on S (22% on S1 and 19% on S2), 34% on Co and 26% on Sn. A mode can be low because its atoms are heavy, so these shares needn't show which atom is held most loosely.", "A separate calculation of its harmonic spectrum, by frozen waves, found no imaginary mode at its own wavevectors.", "The remaining notes are on the crystal's structure and ground state.", "At its size, the gap in r²SCAN is typically 20 to 40% too narrow, by our tests, and can be under half the real one."]}, "run_times": {"this_property": ["Drawing of randomly displaced supercells: 1 s on 4 vCPUs (AMD EPYC).", "r²SCAN single point, 58 runs: from 7 s (39 atoms, 12 k-points) to 25 s (65 atoms, 12 k-points) on 16 vCPUs (AMD EPYC), summing to 14 min.", "r²SCAN single point, 6 runs (39 atoms, 9 k-points): 16 to 21 s each on 4 vCPUs (AMD EPYC), summing to 1.9 min.", "r²SCAN DFPT permittivity and Born charges with their ground state (13 atoms, 5×5×5 k-mesh, further k-points of its own for the field's response): 19 s on 16 vCPUs (AMD EPYC).", "phono3py and FourPhonon, phonon Boltzmann transport with three-phonon scattering and randomly sampled four-phonon processes, after a fit of force constants to given forces (13 atoms, 729 three-phonon q-points): 1.7 min on 16 vCPUs (AMD EPYC).", "Together these used 4.4 vCPU-hours."]}}